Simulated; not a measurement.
{"formula": "CsNiAcF6", "space_group": "Imma", "property": "Bader charges", "method": {"name": "r²SCAN+U (U = 2.4 eV on Ni), with Bader's analysis of the density", "program": "our DFT code", "known_error": "In our tests on over 100 crystals, our DFT code's and VASP's mean charges of an element differed by 0.01 e in the median, and by about 0.3 e at most, in perchlorates, where our DFT code's match a calculation with all the electrons."}, "notes": ["A Bader charge is not an oxidation state: in a salt it's usually smaller, and in an alloy it also counts how the atoms share the space.", "Our own script averages the atoms' charges, and gives any maximum of the density on a bond between two like atoms of a non-metal or metalloid to those atoms.", "The values leave out spin–orbit coupling.", "The remaining notes are on the crystal's structure and ground state.", "In our tests on five chlorides and bromides, the gap in r²SCAN with a U was up to 1.5 eV too narrow. We have tested no fluoride, whose gap may be several eV too narrow.", "r²SCAN+U can choose the wrong magnetic order, or give one to a crystal that really has none."], "structure": {"cell": {"a": 7.599, "b": 8.349, "c": 10.285}, "sites": [["Cs", "4e", 0, 0.25, 0.5813], ["Ni", "4c", 0.25, 0.25, 0.25], ["Ac", "4a", 0, 0, 0], ["F", "4e", 0, 0.25, 0.1739], ["F", "4e", 0, 0.25, 0.8769], ["F", "16j", 0.2258, 0.0767, 0.3828]], "relaxed_in": "r²SCAN+U (U = 2.4 eV on Ni)", "starting_structure": "a calculated one from the Alexandria database"}, "values": {"mean_charges_e": {"Cs": 0.93, "Ni": 1.48, "Ac": 2.48, "F": -0.82}, "mean_basin_volumes_Å3": {"Cs": 35.8, "Ni": 9.2, "Ac": 21.9, "F": 15.7}}, "ground_state": {"method": "r²SCAN+U", "program": "our DFT code", "energy_above_hull_meV_per_atom": 87, "magnetic_order": "antiferromagnetic"}, "run_times": {"this_property": ["Our DFT code, r²SCAN+U single point with Bader charges (18 atoms, 5×5×5 k-mesh, spin-polarised): 47 s on 16 vCPUs (Intel Xeon)."]}}